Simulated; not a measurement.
{"formula": "CrPd5Cu4", "space_group": "P4/mmm", "property": "electric field gradients and quadrupole couplings", "method": {"name": "r²SCAN", "program": "our DFT code", "known_error": "In our tests on 74 crystals, none a known magnet or with a U, 83 quadrupole couplings lay typically 10% from the measured ones, but small ones can be far off, and in four salts with nearly degenerate d orbitals Fe's Mössbauer splittings were mostly 1.6 to 3 times too large."}, "notes": ["The gradients are for atoms at rest. Vzz is the tensor's principal value of largest size. A coupling is the size of eQVzz/h, for the isotope's tabulated quadrupole moment Q (Stone, IAEA, INDC(NDS)-0833, 2021). A site's number counts its element's sites in the structure's order.", "The gradients are those of the magnetic state, whose order, uneven filling of the orbitals or slight distortion can give a site a gradient or an asymmetry that the structure's symmetry forbids. Where it makes a site's atoms differ, the largest is given. An NQR line leaves out the hyperfine field of that order, which would split it.", "The remaining notes are on the crystal's structure and ground state.", "r²SCAN puts the magnetic metals Cr, Fe and Co too low in energy beside many of their compounds, so one that has been made can seem unstable, most of all where that element is among its competing phases.", "r²SCAN can give a metal moments that are too large, or that the real one lacks, and can choose the wrong order."], "caution": "Some of these results are doubtful; see the notes after them.", "structure": {"cell": {"a": 2.983, "c": 15.196}, "sites": [["Cr", "1a", 0, 0, 0], ["Pd", "1d", 0.5, 0.5, 0.5], ["Pd", "2h", 0.5, 0.5, 0.1076], ["Pd", "2h", 0.5, 0.5, 0.3042], ["Cu", "2g", 0, 0, 0.2076], ["Cu", "2g", 0, 0, 0.4023]], "relaxed_in": "r²SCAN", "starting_structure": "a calculated one from the Alexandria database"}, "values": {"sites": {"Cr": {"Vzz_1e21_V_per_m2": 0.97, "asymmetry": 0.0, "isotope": "53Cr", "quadrupole_coupling_size_MHz": 3.53, "highest_NQR_line_MHz": 1.77}, "Pd1": {"Vzz_1e21_V_per_m2": 0.35, "asymmetry": 0.0, "isotope": "105Pd", "quadrupole_coupling_size_MHz": 5.55, "highest_NQR_line_MHz": 1.67}, "Pd2": {"Vzz_1e21_V_per_m2": 1.23, "asymmetry": 0.0, "isotope": "105Pd", "quadrupole_coupling_size_MHz": 19.7, "highest_NQR_line_MHz": 5.91}, "Pd3": {"Vzz_1e21_V_per_m2": 0.98, "asymmetry": 0.0, "isotope": "105Pd", "quadrupole_coupling_size_MHz": 15.7, "highest_NQR_line_MHz": 4.7}, "Cu1": {"Vzz_1e21_V_per_m2": 0.63, "asymmetry": 0.0, "Vzz_axis": "along c", "isotope": "63Cu", "quadrupole_coupling_size_MHz": 3.32, "highest_NQR_line_MHz": 1.66}, "Cu2": {"Vzz_1e21_V_per_m2": 0.12, "asymmetry": 0.0, "Vzz_axis": "along c", "isotope": "63Cu", "quadrupole_coupling_size_MHz": 0.636, "highest_NQR_line_MHz": 0.318}}}, "ground_state": {"method": "r²SCAN", "program": "our DFT code", "energy_above_hull_meV_per_atom": 1, "magnetic_order": "antiferromagnetic"}, "notes_on_the_results": {"notes": ["At Cu2, a coarser mesh of k-points changes the gradient by 11%.", "By Löwdin's projections, Cu1's d orbitals hold 9.77 electrons, and dxy + dx²−y² − (dxz + dyz)/2 − dz² is +0.01, with z along the axis of Vzz; Cu2's d orbitals hold 9.77 electrons, and dxy + dx²−y² − (dxz + dyz)/2 − dz² is 0.00, with z along the axis of Vzz. These counts move charge from anions to cations, so they compare only between sites with like neighbours, and to about 0.03 electron. A positive imbalance makes Vzz more positive, but uneven p orbitals, which aren't counted, often outweigh it.", "The gradient at Pd1, Pd2 and Pd3 is what is left of large parts that cancel. In our repeats of gradients over 0.3 × 10²¹ V/m² that passed our other checks, our DFT code's and VASP's sizes differed by over a quarter at 3 of 36 sites of Pd and 12 of 55 of Pt.", "At Cr, Pd1, Pd2 and Pd3, a coarser mesh of k-points may change the gradient by up to a quarter, or by 0.04 × 10²¹ V/m² where it is small.", "The remaining notes are on the crystal's structure and ground state.", "The crystal's relaxation moved far from the starting structure."]}, "run_times": {"this_property": ["Our DFT code, r²SCAN single point with electric field gradients, 2 runs (20 atoms, spin-polarised): 25 s (324 k-points) and 35 s (726 k-points) on 16 vCPUs (AMD EPYC).", "Our DFT code, r²SCAN single point (20 atoms, 324 k-points, spin-polarised): 33 s on 16 vCPUs (AMD EPYC).", "Together these used 25 vCPU-minutes."]}}